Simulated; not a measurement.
{"formula": "Mn2Fe3W(PO4)6", "space_group": "R3", "property": "Bader charges", "method": {"name": "r²SCAN+U (U = 1.7 eV on Mn, 2.5 eV on Fe and 3 eV on W), with Bader's analysis of the density", "program": "our DFT code", "known_error": "In our tests on over 100 crystals, our DFT code's and VASP's mean charges of an element differed by 0.01 e in the median, and by about 0.3 e at most, in perchlorates, where our DFT code's match a calculation with all the electrons."}, "notes": ["Sites are numbered by element in the order of the structure's list, and are given only where an element's atoms differ by 0.05 e or more.", "A Bader charge is not an oxidation state: in a salt it's usually smaller, and in an alloy it also counts how the atoms share the space.", "Our own script averages the atoms' charges, and gives any maximum of the density on a bond between two like atoms of a non-metal or metalloid to those atoms.", "The values leave out spin–orbit coupling.", "The remaining notes are on the crystal's structure and ground state.", "The gap in r²SCAN+U may be too narrow, but a U on Mo or W can also open a gap in a crystal that is really a metal.", "The magnetic orders were compared without spin–orbit coupling, which is strong on W, and can change which is lowest.", "r²SCAN+U can choose the wrong magnetic order, or give one to a crystal that really has none."], "values": {"mean_charges_e": {"Mn": 1.64, "Fe": 2.07, "W": 3.0, "P": 3.9, "O": -1.5}, "charges_of_unlike_sites_e": {"O1": -1.41, "O2": -1.46, "O3": -1.53, "O4": -1.5, "O5": -1.5, "O6": -1.51, "O7": -1.52, "O8": -1.53}, "mean_basin_volumes_Å3": {"Mn": 11.6, "Fe": 7.5, "W": 9.7, "P": 2.8, "O": 15.4}}, "structure": {"cell": {"a": 8.617, "c": 20.95}, "sites": [["Mn", "3a", 0, 0, -0.0011], ["Mn", "3a", 0, 0, 0.4965], ["Fe", "3a", 0, 0, 0.1414], ["Fe", "3a", 0, 0, 0.3507], ["Fe", "3a", 0, 0, 0.6407], ["W", "3a", 0, 0, 0.8514], ["P", "9b", 0.0043, 0.711, 0.2452], ["P", "9b", 0.0373, 0.3694, 0.4107], ["O", "9b", 0.0056, 0.1958, 0.806], ["O", "9b", 0.0145, 0.8327, 0.9146], ["O", "9b", 0.0224, 0.1862, 0.4197], ["O", "9b", 0.1394, 0.6697, 0.8515], ["O", "9b", 0.14, 0.6739, 0.9726], ["O", "9b", 0.1424, 0.4692, 0.3526], ["O", "9b", 0.1675, 0.6854, 0.2405], ["O", "9b", 0.1672, 0.4815, 0.74]], "relaxed_in": "r²SCAN+U (U = 1.7 eV on Mn, 2.5 eV on Fe and 3 eV on W)", "starting_structure": "a calculated one from the Materials Project"}, "ground_state": {"method": "r²SCAN+U", "program": "our DFT code", "energy_above_hull_meV_per_atom": 15, "magnetic_order": "ferrimagnetic"}, "run_times": {"this_property": ["Our DFT code, r²SCAN+U single point with Bader charges (36 atoms, 98 k-points, spin-polarised): 76 s on 16 vCPUs (AMD EPYC)."]}}